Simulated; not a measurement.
{"formula": "NaAgZnCl4", "space_group": "Imma", "property": "Bader charges", "method": {"name": "r²SCAN, with Bader's analysis of the density", "program": "our DFT code", "known_error": "In our tests on over 100 crystals, our DFT code's and VASP's mean charges of an element differed by 0.01 e in the median, and by about 0.3 e at most, in perchlorates, where our DFT code's match a calculation with all the electrons."}, "notes": ["A Bader charge is not an oxidation state: in a salt it's usually smaller, and in an alloy it also counts how the atoms share the space.", "Our own script averages the atoms' charges, and gives any maximum of the density on a bond between two like atoms of a non-metal or metalloid to those atoms.", "The remaining notes are on the crystal's structure and ground state.", "r²SCAN puts Cu's and Ag's filled d levels too high, so such a compound's gap is typically 1 to 2 eV too narrow, and can close."], "values": {"mean_charges_e": {"Na": 0.88, "Ag": 0.63, "Zn": 1.2, "Cl": -0.68}, "mean_basin_volumes_Å3": {"Na": 9.0, "Ag": 19.6, "Zn": 12.9, "Cl": 30.1}}, "structure": {"cell": {"a": 7.669, "b": 7.771, "c": 10.859}, "sites": [["Na", "4a", 0, 0, 0], ["Ag", "4c", 0.25, 0.25, 0.25], ["Zn", "4e", 0, 0.25, 0.6233], ["Cl", "8h", 0, 0.0085, 0.744], ["Cl", "8i", 0.2435, 0.25, 0.5017]], "relaxed_in": "r²SCAN", "starting_structure": "a calculated one from the Alexandria database"}, "ground_state": {"method": "r²SCAN", "program": "our DFT code", "energy_above_hull_meV_per_atom": 14, "magnetic_order": "none"}, "run_times": {"this_property": ["Our DFT code, r²SCAN single point with Bader charges (14 atoms, 5×5×5 k-mesh): 26 s on 4 vCPUs (Intel Xeon)."]}}